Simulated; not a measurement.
{"material": "amorphous Dy₀.₈Si₀.₂O₁.₆ on GaN", "family": "amorphous insulators on GaN and silicon carbide", "design": {"channel": "GaN", "host": "Dy", "guest": "Si", "share": 0.2, "nitrogen": 0}, "what": "one periodic stack of amorphous Dy₀.₈Si₀.₂O₁.₆ and GaN(0001), with two interfaces", "formula": "Dy32Ga120H18N120O73Si8", "method": "Quenched from the melt with the learned potential PET-MAD, and partly relaxed in r²SCAN (our DFT code) with the channel's inner planes held. The barriers use this stack's line-up, HSE06 edges for the channel, and dielectric-dependent PBE0 edges for the vibrating glass. The channel is two mirrored halves, whose backs are capped with hydrogen and face each other across a gap.", "check_against_measurements": {"summary": "Barriers for holes were compared with 18 photoemission values from three groups, mostly of simple oxides on GaN. A change of insulator within one group's values was 0.63 eV off, against 1.03 eV for predicting no change, but among the metal oxides alone it was hardly better than predicting no change. Barriers for electrons failed the same check (1.6 eV off, no better than no change), and oxynitrides, the interface's own dipole and the other properties are unchecked.", "properties": {"barrier for holes": {"bar": "missed, with an error in a change of 0.63 eV, where 0.5 was allowed and predicting no change gives 1.03", "least_change_taken_as_resolved": "0.65 eV"}}, "failed": {"barrier for electrons": "an error in a change of 1.63 eV, against a bar of 0.50 and 1.60 for predicting no change"}}, "known_limit": "Against 12 measured cases on GaN and SiC, ten of this method's conduction edges were within about 0.8 eV, as often high as low. MgO's was about 3 eV too low, and that of an oxide of Al and Ti 1.5 eV too high. So a change in the barrier for electrons between insulators was no better than predicting none. Where our DFT code holds a lanthanide's 4f shell in the core, it uses pslibrary's PAW files with an added f projector. That projector was set by agreement with VASP, so a repeat in VASP isn't wholly independent.", "caveats": ["The learned potential treated Dy as Y. DFT has Dy with its 4f shell in the core, so the edges leave out any 4f levels.", "By our own rule, a cell is partly crystallised if its cations' strongest Bragg peak is over half a perfect crystal's. Glassy ones have 0.15 to 0.4 of it, and some lie between.", "The hybrid's gaps of these glasses can miss those of real films by about 2 eV either way. Silica's is 9.9 eV against a measured 8.9 (Afanas'ev and Stesmans, 2000), and MgO's barriers on GaN are 2.3 eV for holes and 0.1 for electrons, against a measured 1.2 and 2.8 (Supardan and colleagues, 2019)."], "quench_ps": 13.8, "partly_crystallised": false, "strongest_bragg_peak_of_the_cations": 0.223, "barriers_ev": {"electrons": 2.524, "holes": 0.444}, "r2scan_gap_at_one_k_point_ev": 2.153, "largest_force_left_ev_angstrom": 0.077, "structure_from_learned_potential": {"lattice_angstrom": [[9.567, 5.524, 0.0], [-9.567, 5.524, 0.0], [0.0, 0.0, 45.475]], "sites_fractional": [["Ga", 0.0015, 0.5048, 0.6188], ["Ga", 0.1651, 0.8369, 0.6181], ["Ga", 0.0015, 0.9994, 0.6148], ["Ga", 0.1649, 0.3331, 0.6179], ["Ga", 0.3356, 0.6648, 0.6157], ["Ga", 0.3356, 0.1682, 0.62], ["Ga", 0.4995, 0.4971, 0.6153], ["Ga", 0.6626, 0.8297, 0.6154], ["Ga", 0.5016, 0.0034, 0.6157], ["Ga", 0.6697, 0.3369, 0.6179], ["Ga", 0.8294, 0.675, 0.6169], ["Ga", 0.8364, 0.1656, 0.6141], ["N", 0.1699, 0.6701, 0.604], ["N", 0.3326, 0.0023, 0.6034], ["N", 0.1695, 0.1699, 0.6034], ["N", 0.3303, 0.4962, 0.603], ["N", 0.4982, 0.8337, 0.602], ["N", 0.5007, 0.3317, 0.6032], ["N", 0.6615, 0.6643, 0.6011], ["N", 0.8312, 0.9954, 0.6021], ["N", 0.6708, 0.17, 0.6027], ["N", 0.8355, 0.5065, 0.6041], ["N", 0.0014, 0.8347, 0.6021], ["N", 0.0014, 0.3379, 0.6032], ["Ga", 0.1667, 0.6674, 0.5604], ["Ga", 0.3326, 0.0005, 0.5604], ["Ga", 0.1683, 0.1679, 0.5603], ["Ga", 0.3328, 0.4992, 0.5597], ["Ga", 0.4996, 0.8334, 0.5593], ["Ga", 0.4998, 0.3322, 0.5602], ["Ga", 0.6664, 0.6661, 0.559], ["Ga", 0.8328, 0.9987, 0.5592], ["Ga", 0.667, 0.1675, 0.5597], ["Ga", 0.8337, 0.5008, 0.5607], ["Ga", 0.0005, 0.8332, 0.5595], ["Ga", 0.0011, 0.335, 0.56], ["N", 0.0, 0.5, 0.5458], ["N", 0.1667, 0.8333, 0.5458], ["N", 0.0, 0.0, 0.5458], ["N", 0.1667, 0.3333, 0.5458], ["N", 0.3333, 0.6667, 0.5458], ["N", 0.3333, 0.1667, 0.5458], ["N", 0.5, 0.5, 0.5458], ["N", 0.6667, 0.8333, 0.5458], ["N", 0.5, 0.0, 0.5458], ["N", 0.6667, 0.3333, 0.5458], ["N", 0.8333, 0.6667, 0.5458], ["N", 0.8333, 0.1667, 0.5458], ["Ga", 0.0, 0.5, 0.5028], ["Ga", 0.1667, 0.8333, 0.5028], ["Ga", 0.0, 0.0, 0.5028], ["Ga", 0.1667, 0.3333, 0.5028], ["Ga", 0.3333, 0.6667, 0.5028], ["Ga", 0.3333, 0.1667, 0.5028], ["Ga", 0.5, 0.5, 0.5028], ["Ga", 0.6667, 0.8333, 0.5028], ["Ga", 0.5, 0.0, 0.5028], ["Ga", 0.6667, 0.3333, 0.5028], ["Ga", 0.8333, 0.6667, 0.5028], ["Ga", 0.8333, 0.1667, 0.5028], ["N", 0.1667, 0.6667, 0.4887], ["N", 0.3333, 1.0, 0.4887], ["N", 0.1667, 0.1667, 0.4887], ["N", 0.3333, 0.5, 0.4887], ["N", 0.5, 0.8333, 0.4887], ["N", 0.5, 0.3333, 0.4887], ["N", 0.6667, 0.6667, 0.4887], ["N", 0.8333, 1.0, 0.4887], ["N", 0.6667, 0.1667, 0.4887], ["N", 0.8333, 0.5, 0.4887], ["N", 0.0, 0.8333, 0.4887], ["N", 1.0, 0.3333, 0.4887], ["Ga", 0.1667, 0.6667, 0.4457], ["Ga", 0.3333, 1.0, 0.4457], ["Ga", 0.1667, 0.1667, 0.4457], ["Ga", 0.3333, 0.5, 0.4457], ["Ga", 0.5, 0.8333, 0.4457], ["Ga", 0.5, 0.3333, 0.4457], ["Ga", 0.6667, 0.6667, 0.4457], ["Ga", 0.8333, 1.0, 0.4457], ["Ga", 0.6667, 0.1667, 0.4457], ["Ga", 0.8333, 0.5, 0.4457], ["Ga", 0.0, 0.8333, 0.4457], ["Ga", 1.0, 0.3333, 0.4457], ["N", 0.0, 0.5, 0.4316], ["N", 0.1667, 0.8333, 0.4316], ["N", 0.0, 0.0, 0.4316], ["N", 0.1667, 0.3333, 0.4316], ["N", 0.3333, 0.6667, 0.4316], ["N", 0.3333, 0.1667, 0.4316], ["N", 0.5, 0.5, 0.4316], ["N", 0.6667, 0.8333, 0.4316], ["N", 0.5, 0.0, 0.4316], ["N", 0.6667, 0.3333, 0.4316], ["N", 0.8333, 0.6667, 0.4316], ["N", 0.8333, 0.1667, 0.4316], ["Ga", 0.0, 0.5, 0.3885], ["Ga", 0.1667, 0.8333, 0.3885], ["Ga", 0.0, 0.0, 0.3885], ["Ga", 0.1667, 0.3333, 0.3885], ["Ga", 0.3333, 0.6667, 0.3885], ["Ga", 0.3333, 0.1667, 0.3885], ["Ga", 0.5, 0.5, 0.3885], ["Ga", 0.6667, 0.8333, 0.3885], ["Ga", 0.5, 0.0, 0.3885], ["Ga", 0.6667, 0.3333, 0.3885], ["Ga", 0.8333, 0.6667, 0.3885], ["Ga", 0.8333, 0.1667, 0.3885], ["N", 0.1667, 0.6667, 0.3745], ["N", 0.3333, 1.0, 0.3745], ["N", 0.1667, 0.1667, 0.3745], ["N", 0.3333, 0.5, 0.3745], ["N", 0.5, 0.8333, 0.3745], ["N", 0.5, 0.3333, 0.3745], ["N", 0.6667, 0.6667, 0.3745], ["N", 0.8333, 1.0, 0.3745], ["N", 0.6667, 0.1667, 0.3745], ["N", 0.8333, 0.5, 0.3745], ["N", 0.0, 0.8333, 0.3745], ["N", 1.0, 0.3333, 0.3745], ["H", 0.3333, 1.0, 0.352], ["H", 0.1667, 0.1667, 0.352], ["H", 0.3333, 0.5, 0.352], ["H", 0.5, 0.8333, 0.352], ["H", 0.6667, 0.6667, 0.352], ["H", 0.6667, 0.1667, 0.352], ["H", 0.8333, 0.5, 0.352], ["H", 0.0, 0.8333, 0.352], ["H", 1.0, 0.3333, 0.352], ["Ga", 0.9969, 0.4991, 0.0055], ["Ga", 0.1629, 0.8338, 0.002], ["Ga", 0.9994, 0.0036, 0.9977], ["Ga", 0.1631, 0.3324, 0.9957], ["Ga", 0.331, 0.6644, 0.0029], ["Ga", 0.3322, 0.1664, 0.9985], ["Ga", 0.4964, 0.4965, 0.9959], ["Ga", 0.6672, 0.8301, 0.0032], ["Ga", 0.4961, 0.9946, 0.0023], ["Ga", 0.6671, 0.3387, 0.0011], ["Ga", 0.8321, 0.6679, 0.0014], ["Ga", 0.8285, 0.1668, 0.0017], ["N", 0.1671, 0.6675, 0.0157], ["N", 0.3337, 1.0, 0.0144], ["N", 0.166, 0.1693, 0.0127], ["N", 0.3303, 0.4961, 0.0126], ["N", 0.4991, 0.8315, 0.0155], ["N", 0.4983, 0.3341, 0.0133], ["N", 0.6618, 0.6601, 0.0142], ["N", 0.8316, 0.0007, 0.0141], ["N", 0.6603, 0.1664, 0.0138], ["N", 0.83, 0.5016, 0.0167], ["N", 0.9961, 0.8363, 0.0144], ["N", 0.9984, 0.3302, 0.0142], ["Ga", 0.1675, 0.6677, 0.0583], ["Ga", 0.3336, 0.0011, 0.0573], ["Ga", 0.1665, 0.1673, 0.0559], ["Ga", 0.3329, 0.4977, 0.0562], ["Ga", 0.4999, 0.8331, 0.0583], ["Ga", 0.4992, 0.3337, 0.0563], ["Ga", 0.6652, 0.664, 0.0571], ["Ga", 0.8344, 0.0002, 0.0572], ["Ga", 0.6661, 0.1672, 0.0574], ["Ga", 0.8321, 0.5004, 0.0586], ["Ga", 0.9991, 0.8342, 0.0571], ["Ga", 0.0013, 0.3323, 0.0573], ["N", 0.0, 0.5, 0.0712], ["N", 0.1667, 0.8333, 0.0712], ["N", 0.0, 0.0, 0.0712], ["N", 0.1667, 0.3333, 0.0712], ["N", 0.3333, 0.6667, 0.0712], ["N", 0.3333, 0.1667, 0.0712], ["N", 0.5, 0.5, 0.0712], ["N", 0.6667, 0.8333, 0.0712], ["N", 0.5, 0.0, 0.0712], ["N", 0.6667, 0.3333, 0.0712], ["N", 0.8333, 0.6667, 0.0712], ["N", 0.8333, 0.1667, 0.0712], ["Ga", 0.0, 0.5, 0.1142], ["Ga", 0.1667, 0.8333, 0.1142], ["Ga", 0.0, 0.0, 0.1142], ["Ga", 0.1667, 0.3333, 0.1142], ["Ga", 0.3333, 0.6667, 0.1142], ["Ga", 0.3333, 0.1667, 0.1142], ["Ga", 0.5, 0.5, 0.1142], ["Ga", 0.6667, 0.8333, 0.1142], ["Ga", 0.5, 0.0, 0.1142], ["Ga", 0.6667, 0.3333, 0.1142], ["Ga", 0.8333, 0.6667, 0.1142], ["Ga", 0.8333, 0.1667, 0.1142], ["N", 0.1667, 0.6667, 0.1283], ["N", 0.3333, 1.0, 0.1283], ["N", 0.1667, 0.1667, 0.1283], ["N", 0.3333, 0.5, 0.1283], ["N", 0.5, 0.8333, 0.1283], ["N", 0.5, 0.3333, 0.1283], ["N", 0.6667, 0.6667, 0.1283], ["N", 0.8333, 1.0, 0.1283], ["N", 0.6667, 0.1667, 0.1283], ["N", 0.8333, 0.5, 0.1283], ["N", 0.0, 0.8333, 0.1283], ["N", 1.0, 0.3333, 0.1283], ["Ga", 0.1667, 0.6667, 0.1713], ["Ga", 0.3333, 1.0, 0.1713], ["Ga", 0.1667, 0.1667, 0.1713], ["Ga", 0.3333, 0.5, 0.1713], ["Ga", 0.5, 0.8333, 0.1713], ["Ga", 0.5, 0.3333, 0.1713], ["Ga", 0.6667, 0.6667, 0.1713], ["Ga", 0.8333, 1.0, 0.1713], ["Ga", 0.6667, 0.1667, 0.1713], ["Ga", 0.8333, 0.5, 0.1713], ["Ga", 0.0, 0.8333, 0.1713], ["Ga", 1.0, 0.3333, 0.1713], ["N", 0.0, 0.5, 0.1854], ["N", 0.1667, 0.8333, 0.1854], ["N", 0.0, 0.0, 0.1854], ["N", 0.1667, 0.3333, 0.1854], ["N", 0.3333, 0.6667, 0.1854], ["N", 0.3333, 0.1667, 0.1854], ["N", 0.5, 0.5, 0.1854], ["N", 0.6667, 0.8333, 0.1854], ["N", 0.5, 0.0, 0.1854], ["N", 0.6667, 0.3333, 0.1854], ["N", 0.8333, 0.6667, 0.1854], ["N", 0.8333, 0.1667, 0.1854], ["Ga", 0.0, 0.5, 0.2284], ["Ga", 0.1667, 0.8333, 0.2284], ["Ga", 0.0, 0.0, 0.2284], ["Ga", 0.1667, 0.3333, 0.2284], ["Ga", 0.3333, 0.6667, 0.2284], ["Ga", 0.3333, 0.1667, 0.2284], ["Ga", 0.5, 0.5, 0.2284], ["Ga", 0.6667, 0.8333, 0.2284], ["Ga", 0.5, 0.0, 0.2284], ["Ga", 0.6667, 0.3333, 0.2284], ["Ga", 0.8333, 0.6667, 0.2284], ["Ga", 0.8333, 0.1667, 0.2284], ["N", 0.1667, 0.6667, 0.2425], ["N", 0.3333, 1.0, 0.2425], ["N", 0.1667, 0.1667, 0.2425], ["N", 0.3333, 0.5, 0.2425], ["N", 0.5, 0.8333, 0.2425], ["N", 0.5, 0.3333, 0.2425], ["N", 0.6667, 0.6667, 0.2425], ["N", 0.8333, 1.0, 0.2425], ["N", 0.6667, 0.1667, 0.2425], ["N", 0.8333, 0.5, 0.2425], ["N", 0.0, 0.8333, 0.2425], ["N", 1.0, 0.3333, 0.2425], ["H", 0.3333, 1.0, 0.265], ["H", 0.1667, 0.1667, 0.265], ["H", 0.3333, 0.5, 0.265], ["H", 0.5, 0.8333, 0.265], ["H", 0.6667, 0.6667, 0.265], ["H", 0.6667, 0.1667, 0.265], ["H", 0.8333, 0.5, 0.265], ["H", 0.0, 0.8333, 0.265], ["H", 1.0, 0.3333, 0.265], ["O", 0.3624, 0.3657, 0.8931], ["Dy", 0.9653, 0.1686, 0.9281], ["Si", 0.5073, 0.7942, 0.9473], ["O", 0.6733, 0.972, 0.7048], ["Dy", 0.1578, 0.9791, 0.9301], ["O", 0.979, 0.5186, 0.9664], ["O", 0.0414, 0.6211, 0.778], ["Dy", 0.1486, 0.6718, 0.9346], ["O", 0.8252, 0.7233, 0.6551], ["O", 0.0177, 0.5277, 0.6591], ["O", 0.5084, 0.6513, 0.7731], ["O", 0.9933, 0.1117, 0.7034], ["Dy", 0.9656, 0.6647, 0.8169], ["Si", 0.0005, 0.1597, 0.6695], ["Dy", 0.325, 0.491, 0.9244], ["O", 0.7711, 0.8459, 0.7404], ["O", 0.1124, 0.1431, 0.8992], ["Dy", 0.4492, 0.1108, 0.7484], ["O", 0.7342, 0.1148, 0.8322], ["O", 0.0108, 0.0266, 0.6556], ["O", 0.9669, 0.1179, 0.8324], ["O", 0.4319, 0.7315, 0.829], ["Dy", 0.541, 0.3262, 0.8113], ["Dy", 0.5036, 0.3063, 0.9283], ["O", 0.8937, 0.262, 0.8924], ["O", 0.9141, 0.5416, 0.9172], ["O", 0.6052, 0.1693, 0.9232], ["Dy", 0.8075, 0.4065, 0.7416], ["O", 0.5116, 0.0036, 0.6556], ["O", 0.3175, 0.9581, 0.7138], ["O", 0.6284, 0.7942, 0.6555], ["Dy", 0.9921, 0.9689, 0.8627], ["O", 0.0005, 0.8369, 0.7116], ["O", 0.7179, 0.0091, 0.9164], ["O", 0.7595, 0.887, 0.8534], ["Dy", 0.5221, 0.3491, 0.6885], ["O", 0.6601, 0.5312, 0.9002], ["O", 0.4664, 0.1077, 0.7989], ["O", 0.2826, 0.6864, 0.7145], ["O", 0.6261, 0.4004, 0.7689], ["Dy", 0.9846, 0.4673, 0.8771], ["O", 0.8315, 0.2721, 0.7728], ["O", 0.9965, 0.0186, 0.9579], ["O", 0.9349, 0.8603, 0.9048], ["O", 0.7918, 0.6882, 0.7891], ["O", 0.3419, 0.8095, 0.7718], ["Dy", 0.9415, 0.9094, 0.7736], ["Dy", 0.0969, 0.4729, 0.6963], ["O", 0.6089, 0.5242, 0.841], ["Dy", 0.6916, 0.1606, 0.6818], ["O", 0.3415, 0.1792, 0.6603], ["Dy", 0.3371, 0.8379, 0.6779], ["Dy", 0.3191, 0.7875, 0.8674], ["O", 0.9997, 0.1299, 0.7693], ["O", 0.2287, 0.1292, 0.8522], ["O", 0.4809, 0.4806, 0.9553], ["Si", 0.2689, 0.2022, 0.884], ["Dy", 0.813, 0.1018, 0.743], ["O", 0.474, 0.987, 0.8554], ["Dy", 0.5281, 0.9555, 0.8058], ["Dy", 0.2447, 0.0109, 0.8139], ["O", 0.1305, 0.3134, 0.6606], ["Dy", 0.7381, 0.7355, 0.9227], ["O", 0.4938, 0.5073, 0.6567], ["Dy", 0.1558, 0.7704, 0.7429], ["Dy", 0.6574, 0.6082, 0.7497], ["O", 0.341, 0.1596, 0.959], ["Dy", 0.225, 0.261, 0.7619], ["Si", 0.8472, 0.5166, 0.9493], ["O", 0.6412, 0.7966, 0.9629], ["O", 0.1593, 0.8423, 0.6591], ["Si", 0.5015, 0.6499, 0.6695], ["O", 0.631, 0.3221, 0.8643], ["O", 0.6072, 0.2369, 0.7164], ["O", 0.3322, 0.2488, 0.7981], ["O", 0.1828, 0.4208, 0.7795], ["O", 0.8286, 0.6514, 0.9596], ["O", 0.2036, 0.8276, 0.9027], ["Dy", 0.497, 0.7957, 0.7393], ["O", 0.8557, 0.5663, 0.8587], ["O", 0.8007, 0.1687, 0.9613], ["Si", 0.6663, 0.0839, 0.9394], ["O", 0.1953, 0.562, 0.899], ["O", 0.1621, 0.8367, 0.9626], ["O", 0.7236, 0.5315, 0.711], ["O", 0.6708, 0.3329, 0.658], ["Si", 0.6902, 0.4912, 0.8674], ["Dy", 0.9234, 0.6458, 0.6834], ["O", 0.3494, 0.685, 0.9609], ["O", 0.3377, 0.2298, 0.7231], ["O", 0.6995, 0.3823, 0.9602], ["O", 0.5888, 0.0107, 0.7579], ["O", 0.7372, 0.9286, 0.7991], ["O", 0.0126, 0.8848, 0.821], ["O", 0.1473, 0.3467, 0.955], ["O", 0.529, 0.9527, 0.958], ["O", 0.3577, 0.6508, 0.6581], ["O", 0.8593, 0.1497, 0.6552], ["Dy", 0.8001, 0.8661, 0.6925], ["O", 0.5354, 0.657, 0.7043], ["Dy", 0.9865, 0.2959, 0.8029], ["Dy", 0.1829, 0.0358, 0.6932], ["Dy", 0.6603, 0.1424, 0.8763], ["O", 0.1968, 0.7876, 0.8301], ["O", 0.1714, 0.9732, 0.7673], ["O", 0.0499, 0.4835, 0.8312], ["Si", 0.8009, 0.0137, 0.8299], ["Dy", 0.6136, 0.7026, 0.8172], ["O", 0.3418, 0.1305, 0.9023], ["Dy", 0.2388, 0.6239, 0.7993], ["O", 0.4993, 0.7283, 0.9154], ["O", 0.8875, 0.291, 0.7113], ["O", 0.0022, 0.5725, 0.7193]]}, "structure_after_r2scan": {"lattice_angstrom": [[9.567, 5.524, 0.0], [-9.567, 5.524, 0.0], [0.0, 0.0, 45.475]], "sites_fractional": [["Ga", 0.003, 0.5044, 0.6189], ["Ga", 0.1672, 0.8367, 0.6181], ["Ga", 0.0028, 0.9988, 0.6152], ["Ga", 0.1662, 0.3328, 0.6181], ["Ga", 0.3367, 0.6643, 0.616], ["Ga", 0.3368, 0.168, 0.62], ["Ga", 0.5009, 0.497, 0.6154], ["Ga", 0.664, 0.8293, 0.6157], ["Ga", 0.5032, 0.0032, 0.6158], ["Ga", 0.6708, 0.3366, 0.618], ["Ga", 0.8308, 0.6748, 0.6169], ["Ga", 0.838, 0.1653, 0.6144], ["N", 0.1714, 0.6697, 0.6039], ["N", 0.3345, 0.0024, 0.6033], ["N", 0.1703, 0.1697, 0.6034], ["N", 0.3314, 0.4958, 0.603], ["N", 0.4996, 0.8331, 0.6021], ["N", 0.502, 0.3319, 0.6032], ["N", 0.6626, 0.6643, 0.6011], ["N", 0.8326, 0.9951, 0.6023], ["N", 0.6727, 0.17, 0.6028], ["N", 0.8369, 0.5065, 0.6041], ["N", 0.0032, 0.8348, 0.6021], ["N", 0.0028, 0.3373, 0.6032], ["Ga", 0.1671, 0.6675, 0.5606], ["Ga", 0.3329, 0.0006, 0.5605], ["Ga", 0.1684, 0.1679, 0.5605], ["Ga", 0.3327, 0.499, 0.5599], ["Ga", 0.4999, 0.8334, 0.5596], ["Ga", 0.5, 0.3323, 0.5604], ["Ga", 0.6665, 0.6662, 0.5592], ["Ga", 0.833, 0.9987, 0.5594], ["Ga", 0.6672, 0.1675, 0.5599], ["Ga", 0.8339, 0.501, 0.5609], ["Ga", 0.0007, 0.8333, 0.5597], ["Ga", 0.0012, 0.335, 0.5602], ["N", 0.0, 0.5, 0.5458], ["N", 0.1667, 0.8333, 0.5458], ["N", 0.0, 0.0, 0.5458], ["N", 0.1667, 0.3333, 0.5458], ["N", 0.3333, 0.6667, 0.5458], ["N", 0.3333, 0.1667, 0.5458], ["N", 0.5, 0.5, 0.5458], ["N", 0.6667, 0.8333, 0.5458], ["N", 0.5, 0.0, 0.5458], ["N", 0.6667, 0.3333, 0.5458], ["N", 0.8333, 0.6667, 0.5458], ["N", 0.8333, 0.1667, 0.5458], ["Ga", 0.0, 0.5, 0.5028], ["Ga", 0.1667, 0.8333, 0.5028], ["Ga", 0.0, 0.0, 0.5028], ["Ga", 0.1667, 0.3333, 0.5028], ["Ga", 0.3333, 0.6667, 0.5028], ["Ga", 0.3333, 0.1667, 0.5028], ["Ga", 0.5, 0.5, 0.5028], ["Ga", 0.6667, 0.8333, 0.5028], ["Ga", 0.5, 0.0, 0.5028], ["Ga", 0.6667, 0.3333, 0.5028], ["Ga", 0.8333, 0.6667, 0.5028], ["Ga", 0.8333, 0.1667, 0.5028], ["N", 0.1667, 0.6667, 0.4887], ["N", 0.3333, 1.0, 0.4887], ["N", 0.1667, 0.1667, 0.4887], ["N", 0.3333, 0.5, 0.4887], ["N", 0.5, 0.8333, 0.4887], ["N", 0.5, 0.3333, 0.4887], ["N", 0.6667, 0.6667, 0.4887], ["N", 0.8333, 1.0, 0.4887], ["N", 0.6667, 0.1667, 0.4887], ["N", 0.8333, 0.5, 0.4887], ["N", 0.0, 0.8333, 0.4887], ["N", 1.0, 0.3333, 0.4887], ["Ga", 0.1667, 0.6667, 0.4457], ["Ga", 0.3333, 1.0, 0.4457], ["Ga", 0.1667, 0.1667, 0.4457], ["Ga", 0.3333, 0.5, 0.4457], ["Ga", 0.5, 0.8333, 0.4457], ["Ga", 0.5, 0.3333, 0.4457], ["Ga", 0.6667, 0.6667, 0.4457], ["Ga", 0.8333, 1.0, 0.4457], ["Ga", 0.6667, 0.1667, 0.4457], ["Ga", 0.8333, 0.5, 0.4457], ["Ga", 0.0, 0.8333, 0.4457], ["Ga", 1.0, 0.3333, 0.4457], ["N", 0.0, 0.5, 0.4316], ["N", 0.1667, 0.8333, 0.4316], ["N", 0.0, 0.0, 0.4316], ["N", 0.1667, 0.3333, 0.4316], ["N", 0.3333, 0.6667, 0.4316], ["N", 0.3333, 0.1667, 0.4316], ["N", 0.5, 0.5, 0.4316], ["N", 0.6667, 0.8333, 0.4316], ["N", 0.5, 0.0, 0.4316], ["N", 0.6667, 0.3333, 0.4316], ["N", 0.8333, 0.6667, 0.4316], ["N", 0.8333, 0.1667, 0.4316], ["Ga", 0.0, 0.5, 0.3885], ["Ga", 0.1667, 0.8333, 0.3885], ["Ga", 0.0, 0.0, 0.3885], ["Ga", 0.1667, 0.3333, 0.3885], ["Ga", 0.3333, 0.6667, 0.3885], ["Ga", 0.3333, 0.1667, 0.3885], ["Ga", 0.5, 0.5, 0.3885], ["Ga", 0.6667, 0.8333, 0.3885], ["Ga", 0.5, 0.0, 0.3885], ["Ga", 0.6667, 0.3333, 0.3885], ["Ga", 0.8333, 0.6667, 0.3885], ["Ga", 0.8333, 0.1667, 0.3885], ["N", 0.1667, 0.6667, 0.3745], ["N", 0.3333, 1.0, 0.3745], ["N", 0.1667, 0.1667, 0.3745], ["N", 0.3333, 0.5, 0.3745], ["N", 0.5, 0.8333, 0.3745], ["N", 0.5, 0.3333, 0.3745], ["N", 0.6667, 0.6667, 0.3745], ["N", 0.8333, 1.0, 0.3745], ["N", 0.6667, 0.1667, 0.3745], ["N", 0.8333, 0.5, 0.3745], ["N", 0.0, 0.8333, 0.3745], ["N", 1.0, 0.3333, 0.3745], ["H", 0.3333, 1.0, 0.352], ["H", 0.1667, 0.1667, 0.352], ["H", 0.3333, 0.5, 0.352], ["H", 0.5, 0.8333, 0.352], ["H", 0.6667, 0.6667, 0.352], ["H", 0.6667, 0.1667, 0.352], ["H", 0.8333, 0.5, 0.352], ["H", 0.0, 0.8333, 0.352], ["H", 1.0, 0.3333, 0.352], ["Ga", 0.9977, 0.4991, 0.0051], ["Ga", 0.1639, 0.8339, 0.0013], ["Ga", 0.0001, 0.0038, 0.9973], ["Ga", 0.1634, 0.3324, 0.995], ["Ga", 0.3316, 0.6647, 0.0023], ["Ga", 0.3323, 0.1664, 0.9981], ["Ga", 0.4971, 0.4965, 0.9954], ["Ga", 0.668, 0.8301, 0.0028], ["Ga", 0.4967, 0.9948, 0.0021], ["Ga", 0.6675, 0.3387, 0.0007], ["Ga", 0.833, 0.6675, 0.0009], ["Ga", 0.8289, 0.1667, 0.0012], ["N", 0.1679, 0.6676, 0.0154], ["N", 0.3341, 1.0, 0.0142], ["N", 0.1667, 0.1698, 0.0126], ["N", 0.331, 0.4964, 0.0123], ["N", 0.4997, 0.8315, 0.0152], ["N", 0.499, 0.3343, 0.0131], ["N", 0.6629, 0.6604, 0.0139], ["N", 0.8319, 0.0008, 0.014], ["N", 0.661, 0.1665, 0.0137], ["N", 0.8307, 0.5014, 0.0164], ["N", 0.9969, 0.8361, 0.0141], ["N", 0.9987, 0.33, 0.014], ["Ga", 0.1676, 0.6677, 0.0579], ["Ga", 0.3335, 0.001, 0.0571], ["Ga", 0.1667, 0.1676, 0.0556], ["Ga", 0.3329, 0.4977, 0.0559], ["Ga", 0.4999, 0.8331, 0.058], ["Ga", 0.4993, 0.3338, 0.0561], ["Ga", 0.6653, 0.6639, 0.0568], ["Ga", 0.8344, 0.0003, 0.057], ["Ga", 0.666, 0.1672, 0.0573], ["Ga", 0.8322, 0.5004, 0.0583], ["Ga", 0.9991, 0.8342, 0.0568], ["Ga", 0.0013, 0.3321, 0.057], ["N", 0.0, 0.5, 0.0712], ["N", 0.1667, 0.8333, 0.0712], ["N", 0.0, 0.0, 0.0712], ["N", 0.1667, 0.3333, 0.0712], ["N", 0.3333, 0.6667, 0.0712], ["N", 0.3333, 0.1667, 0.0712], ["N", 0.5, 0.5, 0.0712], ["N", 0.6667, 0.8333, 0.0712], ["N", 0.5, 0.0, 0.0712], ["N", 0.6667, 0.3333, 0.0712], ["N", 0.8333, 0.6667, 0.0712], ["N", 0.8333, 0.1667, 0.0712], ["Ga", 0.0, 0.5, 0.1142], ["Ga", 0.1667, 0.8333, 0.1142], ["Ga", 0.0, 0.0, 0.1142], ["Ga", 0.1667, 0.3333, 0.1142], ["Ga", 0.3333, 0.6667, 0.1142], ["Ga", 0.3333, 0.1667, 0.1142], ["Ga", 0.5, 0.5, 0.1142], ["Ga", 0.6667, 0.8333, 0.1142], ["Ga", 0.5, 0.0, 0.1142], ["Ga", 0.6667, 0.3333, 0.1142], ["Ga", 0.8333, 0.6667, 0.1142], ["Ga", 0.8333, 0.1667, 0.1142], ["N", 0.1667, 0.6667, 0.1283], ["N", 0.3333, 1.0, 0.1283], ["N", 0.1667, 0.1667, 0.1283], ["N", 0.3333, 0.5, 0.1283], ["N", 0.5, 0.8333, 0.1283], ["N", 0.5, 0.3333, 0.1283], ["N", 0.6667, 0.6667, 0.1283], ["N", 0.8333, 1.0, 0.1283], ["N", 0.6667, 0.1667, 0.1283], ["N", 0.8333, 0.5, 0.1283], ["N", 0.0, 0.8333, 0.1283], ["N", 1.0, 0.3333, 0.1283], ["Ga", 0.1667, 0.6667, 0.1713], ["Ga", 0.3333, 1.0, 0.1713], ["Ga", 0.1667, 0.1667, 0.1713], ["Ga", 0.3333, 0.5, 0.1713], ["Ga", 0.5, 0.8333, 0.1713], ["Ga", 0.5, 0.3333, 0.1713], ["Ga", 0.6667, 0.6667, 0.1713], ["Ga", 0.8333, 1.0, 0.1713], ["Ga", 0.6667, 0.1667, 0.1713], ["Ga", 0.8333, 0.5, 0.1713], ["Ga", 0.0, 0.8333, 0.1713], ["Ga", 1.0, 0.3333, 0.1713], ["N", 0.0, 0.5, 0.1854], ["N", 0.1667, 0.8333, 0.1854], ["N", 0.0, 0.0, 0.1854], ["N", 0.1667, 0.3333, 0.1854], ["N", 0.3333, 0.6667, 0.1854], ["N", 0.3333, 0.1667, 0.1854], ["N", 0.5, 0.5, 0.1854], ["N", 0.6667, 0.8333, 0.1854], ["N", 0.5, 0.0, 0.1854], ["N", 0.6667, 0.3333, 0.1854], ["N", 0.8333, 0.6667, 0.1854], ["N", 0.8333, 0.1667, 0.1854], ["Ga", 0.0, 0.5, 0.2284], ["Ga", 0.1667, 0.8333, 0.2284], ["Ga", 0.0, 0.0, 0.2284], ["Ga", 0.1667, 0.3333, 0.2284], ["Ga", 0.3333, 0.6667, 0.2284], ["Ga", 0.3333, 0.1667, 0.2284], ["Ga", 0.5, 0.5, 0.2284], ["Ga", 0.6667, 0.8333, 0.2284], ["Ga", 0.5, 0.0, 0.2284], ["Ga", 0.6667, 0.3333, 0.2284], ["Ga", 0.8333, 0.6667, 0.2284], ["Ga", 0.8333, 0.1667, 0.2284], ["N", 0.1667, 0.6667, 0.2425], ["N", 0.3333, 1.0, 0.2425], ["N", 0.1667, 0.1667, 0.2425], ["N", 0.3333, 0.5, 0.2425], ["N", 0.5, 0.8333, 0.2425], ["N", 0.5, 0.3333, 0.2425], ["N", 0.6667, 0.6667, 0.2425], ["N", 0.8333, 1.0, 0.2425], ["N", 0.6667, 0.1667, 0.2425], ["N", 0.8333, 0.5, 0.2425], ["N", 0.0, 0.8333, 0.2425], ["N", 1.0, 0.3333, 0.2425], ["H", 0.3333, 1.0, 0.265], ["H", 0.1667, 0.1667, 0.265], ["H", 0.3333, 0.5, 0.265], ["H", 0.5, 0.8333, 0.265], ["H", 0.6667, 0.6667, 0.265], ["H", 0.6667, 0.1667, 0.265], ["H", 0.8333, 0.5, 0.265], ["H", 0.0, 0.8333, 0.265], ["H", 1.0, 0.3333, 0.265], ["O", 0.3596, 0.3618, 0.8926], ["Dy", 0.9653, 0.1662, 0.9273], ["Si", 0.509, 0.794, 0.9468], ["O", 0.6755, 0.9713, 0.7048], ["Dy", 0.1567, 0.9769, 0.9296], ["O", 0.9805, 0.5171, 0.966], ["O", 0.0404, 0.6173, 0.7774], ["Dy", 0.1491, 0.6706, 0.9337], ["O", 0.8275, 0.7241, 0.6549], ["O", 0.0196, 0.5262, 0.659], ["O", 0.5078, 0.6483, 0.7731], ["O", 0.9967, 0.1128, 0.7038], ["Dy", 0.9642, 0.6594, 0.8165], ["Si", 0.0035, 0.16, 0.6698], ["Dy", 0.3255, 0.4902, 0.9236], ["O", 0.7697, 0.8404, 0.7406], ["O", 0.1115, 0.137, 0.8989], ["Dy", 0.4543, 0.1153, 0.7485], ["O", 0.7335, 0.1099, 0.8315], ["O", 0.0139, 0.0273, 0.6558], ["O", 0.9649, 0.1103, 0.8324], ["O", 0.4287, 0.7267, 0.8284], ["Dy", 0.5367, 0.3214, 0.8106], ["Dy", 0.5032, 0.304, 0.9277], ["O", 0.8974, 0.2594, 0.8911], ["O", 0.9147, 0.5385, 0.9167], ["O", 0.606, 0.1697, 0.9227], ["Dy", 0.8125, 0.4078, 0.7418], ["O", 0.5152, 0.0036, 0.6555], ["O", 0.3216, 0.9599, 0.714], ["O", 0.6308, 0.7942, 0.6558], ["Dy", 0.99, 0.9624, 0.8628], ["O", 0.0011, 0.8365, 0.71], ["O", 0.7174, 0.0098, 0.9158], ["O", 0.7569, 0.8804, 0.8534], ["Dy", 0.5246, 0.3487, 0.6888], ["O", 0.6586, 0.5236, 0.8998], ["O", 0.4651, 0.1039, 0.7988], ["O", 0.2852, 0.6863, 0.7146], ["O", 0.6212, 0.3916, 0.7681], ["Dy", 0.987, 0.4653, 0.8765], ["O", 0.8339, 0.2714, 0.7728], ["O", 0.9974, 0.0183, 0.9577], ["O", 0.9312, 0.8565, 0.9052], ["O", 0.7883, 0.6807, 0.7893], ["O", 0.3422, 0.8064, 0.7717], ["Dy", 0.9363, 0.9044, 0.7748], ["Dy", 0.1005, 0.4739, 0.6967], ["O", 0.6061, 0.5177, 0.8408], ["Dy", 0.6944, 0.1603, 0.6822], ["O", 0.3442, 0.1791, 0.66], ["Dy", 0.3404, 0.8393, 0.6783], ["Dy", 0.3156, 0.7826, 0.8664], ["O", 0.996, 0.1254, 0.7698], ["O", 0.2274, 0.1252, 0.8518], ["O", 0.4836, 0.4815, 0.9548], ["Si", 0.2679, 0.1979, 0.8836], ["Dy", 0.8135, 0.1016, 0.7431], ["O", 0.4749, 0.9807, 0.8552], ["Dy", 0.5259, 0.9504, 0.8055], ["Dy", 0.2419, 0.0066, 0.8132], ["O", 0.133, 0.3139, 0.6606], ["Dy", 0.7353, 0.7268, 0.9227], ["O", 0.4967, 0.5076, 0.6566], ["Dy", 0.1579, 0.7702, 0.743], ["Dy", 0.6558, 0.6034, 0.7499], ["O", 0.3404, 0.1592, 0.9587], ["Dy", 0.2194, 0.2532, 0.761], ["Si", 0.8481, 0.5136, 0.9489], ["O", 0.6426, 0.7968, 0.9626], ["O", 0.1637, 0.8423, 0.6589], ["Si", 0.5033, 0.6495, 0.6696], ["O", 0.6278, 0.3145, 0.8634], ["O", 0.6115, 0.2383, 0.7163], ["O", 0.3289, 0.2415, 0.7968], ["O", 0.179, 0.4141, 0.7785], ["O", 0.8292, 0.6486, 0.9592], ["O", 0.1978, 0.8244, 0.9018], ["Dy", 0.4991, 0.794, 0.7395], ["O", 0.8531, 0.5578, 0.858], ["O", 0.8016, 0.168, 0.9609], ["Si", 0.6666, 0.0842, 0.9391], ["O", 0.198, 0.5627, 0.8981], ["O", 0.165, 0.8361, 0.9621], ["O", 0.7255, 0.532, 0.7107], ["O", 0.6719, 0.332, 0.658], ["Si", 0.6879, 0.4834, 0.8668], ["Dy", 0.9231, 0.6436, 0.6834], ["O", 0.3505, 0.6848, 0.9603], ["O", 0.3389, 0.228, 0.7226], ["O", 0.6999, 0.3798, 0.9599], ["O", 0.5896, 0.01, 0.7578], ["O", 0.7357, 0.9215, 0.7991], ["O", 0.0097, 0.878, 0.8211], ["O", 0.148, 0.3461, 0.9543], ["O", 0.5297, 0.9523, 0.9574], ["O", 0.3599, 0.6511, 0.658], ["O", 0.8625, 0.1503, 0.6553], ["Dy", 0.8038, 0.8651, 0.693], ["O", 0.5353, 0.6554, 0.7044], ["Dy", 0.9854, 0.2899, 0.8032], ["Dy", 0.1867, 0.0365, 0.6934], ["Dy", 0.6601, 0.1377, 0.8757], ["O", 0.1965, 0.7845, 0.829], ["O", 0.1648, 0.9683, 0.767], ["O", 0.0499, 0.4815, 0.8304], ["Si", 0.7986, 0.0073, 0.8299], ["Dy", 0.6098, 0.6969, 0.8175], ["O", 0.342, 0.1275, 0.9019], ["Dy", 0.2372, 0.6181, 0.7987], ["O", 0.5011, 0.7263, 0.9152], ["O", 0.8897, 0.2915, 0.7115], ["O", 0.0053, 0.5731, 0.7191]]}, "definitions": "The barrier for holes is the channel's valence edge less the insulator's, and that for electrons is the insulator's conduction edge less the channel's. By our own rule, the glass's valence edge passes over one filled level for every 20 anions, which in oxides usually puts it 0.2 to 0.7 eV under the highest, and with nitrogen can put it further. Its conduction edge passes over up to as many empty levels that are spread over fewer than ten atoms.", "run_times": ["r²SCAN and HSE06 on the channel's crystal in our DFT code (4 atoms): 11 s on 16 vCPUs (Intel Xeon).", "melt, quench and vibrations of the glass with PET-MAD, 6 runs (104 atoms): 2,718 to 3,386 s each on 4 vCPUs (AMD EPYC).", "r²SCAN relaxation of the glass in our DFT code, 6 runs (104 atoms): 102 to 587 s each on 16 vCPUs (AMD EPYC, Intel Xeon).", "levels of the glass in our DFT code, once with HSE06 and twice with dielectric-dependent PBE0, 6 runs (104 atoms): 257 to 673 s each on 16 vCPUs (AMD EPYC, Intel Xeon).", "melt and quench of the insulator on the channel with PET-MAD, 10 runs (281 atoms): 924 to 1,622 s each on 16 vCPUs (AMD EPYC, Intel Xeon).", "r²SCAN relaxation of the stack in our DFT code, 10 runs (371 atoms): 361 to 943 s each on 16 vCPUs (AMD EPYC, Intel Xeon)."]}